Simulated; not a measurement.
{"formula": "MgSe", "space_group": "Fm-3m", "property": "point defect", "of": {"defect": "Al on Mg's site"}, "method": {"name": "r²SCAN supercell at one k-point, searched from several starting structures in PBEsol, corrected for its size, and set against HSE06's band edges", "program": "VASP 6.6.1, with our DFT code for the band edges and the permittivity, and pydefect 0.10.1 for the correction", "known_error": "Twenty donors' levels were 0.15 eV from measured ones on average, but the seven deeper than 0.1 eV were 0.4 off and the worst 1.4; formation energies were 0.5 eV off for Schottky and Frenkel pairs, nearly all in halides, and a like calculation of neutral oxygen vacancies was 0.8 eV off."}, "notes": ["Charges from +1 to −1 were calculated, in a supercell of 54 atoms whose images lie 11.6 Å apart. There, at one mean-value k-point, away from Γ, VASP relaxed seven defect structures with PBEsol, and then, with r²SCAN, the best at each charge that the defect held. A relaxation stops, often at its first step in the second functional, once it is predicted to gain under 4 meV more in the first or 8 meV in the second, and that gain is counted. One that runs out of steps may have up to 50 meV left. The size correction (after Kumagai and Oba) uses a static permittivity of 17.2.", "Aligned by the mean electrostatic potential, HSE06's valence-band top lies 0.32 eV below r²SCAN's, and its conduction-band bottom 0.11 eV below r²SCAN's, whose gap is 2.44 eV with the supercell's settings. Unless it is said below, a deep level stays put while those edges move, so its depth changes by that edge's shift.", "The remaining notes are on the crystal's structure and ground state.", "A real form can lie above another if it is made at high pressure or temperature. DFT can also misrank two forms, as r²SCAN puts rutile above anatase, and hcp Co above bcc.", "The gap in r²SCAN is typically 20 to 30% too narrow, by our tests."], "caution": "Some of these results are doubtful; see the notes after them.", "structure": {"cell": {"a": 5.473}, "sites": [["Mg", "4a", 0, 0, 0], ["Se", "4b", 0.5, 0.5, 0.5]], "relaxed_in": "r²SCAN", "starting_structure": "a measured one from the Crystallography Open Database"}, "values": {"host_band_gap_eV": 2.66, "stable_charges": [1, 0], "transition_levels": [{"charges": "+1/0", "above_valence_band_eV": 2.47, "below_conduction_band_eV": 0.18}], "formation_energy_with_fermi_level_at_valence_band_top_eV": {"+1": -1.14, "0": 1.34, "-1": 4.08}, "formation_energy_with_fermi_level_in_mid_gap_eV": 0.19, "growth_for_these_energies": {"favours_the_defect": "most", "chemical_potentials_from_elements_at_0_K_eV": {"Al": 0.0, "Mg": -1.17}, "in_equilibrium_with": ["elemental Al", "solid MgAl₂Se₄ (structure by analogy)"]}, "unpaired_electrons": {"+1": 0, "0": 1}, "capture_of_a_carrier": {"charge_before": 0, "captures": "hole", "zero_phonon_line_eV": 2.47, "relaxation_energy_eV": 0.55, "mean_phonon_energy_meV": 24, "huang_rhys_factor": 22.6, "classical_barrier_to_nonradiative_capture_eV": 1.68, "emission_peak_if_radiative_eV": 1.92, "emission_width_at_300_K_eV": 0.41}}, "ground_state": {"method": "r²SCAN", "program": "our DFT code", "energy_above_hull_meV_per_atom": 11, "magnetic_order": "none"}, "notes_on_the_results": {"notes": ["No negative state was found to be stable in the gap (though the crossing (0/−1) lies only 0.09 eV inside the conduction band).", "At a charge of +1, it has 6 Se at 2.61 Å, where Mg had 6 Se at 2.74 Å. At a charge of 0, with one unpaired electron and 49% of the atoms' spin on one Al, it has 6 Se at 2.72 Å, where Mg had 6 Se at 2.74 Å.", "At a charge of 0 the defect can capture a hole from the valence-band top, which frees 2.47 eV. The atoms then move, by 2.5 amu^½ Å in mass-weighted distance, and give 0.55 eV to phonons, so the emission peaks at 1.92 eV. Of that relaxation, 0.22 eV is the correction for the cell's size, mostly for the ions' polarisation beyond it. The motion and its forces are only those within the cell. By the forces that set off that motion, the phonons' mean energy is 24 meV, and so the Huang–Rhys factor is 23. That makes the band 0.27 eV wide at half its height in the cold, and 0.41 eV at 300 K. The two states' parabolas cross 1.7 eV up, which is the classical barrier to capture without light. Any error in HSE06's gap passes into these energies. Stiff modes rule the phonons' mean energy, so the Huang–Rhys factor is a lower bound. In our tests in GaN, this method's emission peaks were 0.15 to 0.9 eV too low.", "With the Fermi level less than 1.14 eV above the valence-band top its energy is below zero, so it would form until it had pushed the Fermi level back.", "Only the nearest neighbours are listed, so longer bonds may be left out. HSE06 often makes so wide a gap too narrow, by a few tenths of an eV or, in the widest, by over 2 eV, so levels may lie further from one edge or both than is given, and one just inside the true gap may be missed. The edges' error also passes into the formation energies of charged states, and of those with a shallow or localised carrier.", "The remaining notes are on the crystal's structure and ground state.", "The crystal lies 11 meV per atom above another structure of this formula, one from the Materials Project in space group P6_3mc."]}, "run_times": {"this_property": ["Our DFT code, r²SCAN single point (2 atoms, 6×6×6 k-mesh): 4 s on 4 vCPUs (AMD EPYC).", "Our DFT code, HSE06 single point with band energies (2 atoms, 6×6×6 k-mesh, bands at 1 k-point): 6 s on 16 vCPUs (AMD EPYC).", "Our DFT code, r²SCAN single point with band energies (2 atoms, 432 k-points, bands at 4 k-points): 6 s on 4 vCPUs (AMD EPYC).", "Our DFT code, r²SCAN DFPT Γ-point phonons, permittivity and Born charges with their ground state (2 atoms, 6×6×6 k-mesh, further k-points of its own for the field's response): 9 s on 4 vCPUs (Intel Xeon).", "pydefect, finite-size charge corrections, 9 runs: 2 to 4 s each on 4 vCPUs (AMD EPYC), summing to 28 s.", "Its runs, timed or not, include those on the perfect crystal, and any on an element, but not those behind its hull of competing phases."]}}